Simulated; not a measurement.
{"material": "amorphous SiO₂/largely crystalline HfO₂ with an oxide layer of 75% Ge and 25% Po", "family": "dipole layers between amorphous silica and largely crystalline hafnia", "design": {"dopant": "Po", "codopant": "Ge", "share": 75}, "added_cations_1e14_per_cm2": {"Ge": 5.44, "Po": 1.81}, "method": "Learned potentials made this structure. NEP89 quenched the two films, and PET-MAD relaxed them, and then, with every mass set to 25 u, melted the middle of the stack at 5000 K, held it at 3200 K for 4.5 ps, cooled it to 1400 K in 9 ps and then to 100 K, and relaxed it. r²SCAN at 500 eV (PAW, Γ point, dipole correction) then relaxed it for up to 12 steps, towards 0.12 eV/Å. Atoms tagged 0 stayed where the potentials put them, and those tagged 2 moved as one body. The undoped stacks' and crystalline oxides' values were calculated beforehand in the DFT code, with the same PAW files. A threshold shift is the vacuum step of a blank, which is the same stack with a layer of HfO₂, less this stack's.", "check_against_measurements": "This method missed its check: for six elements, differences between mean shifts were 0.32 V off, where 0.25 was allowed and predicting no change gives 0.44. That supports a large change's direction, and not its size. The other quantities are unchecked. No measured shift was compared for Ge. No measured shift was compared for Po.", "limits": "There is no silicon channel, gate metal or fixed charge, and the layer was put at the interface by hand. The potentials have no explicit long-range electrostatics. PET-MAD's energies favour large dipoles more than r²SCAN's do, so it probably exaggerates differences between layers. The slab's free faces can set its gap. The melt's height is fixed by an assumed volume for each oxide, which the added thickness mostly repeats.", "note": "This is one small glass. Its step scatters from glass to glass by 0.6 to 1.2 V, depending on the layer, so only the mean of many is a prediction. A state's shares are as the DFT code divides it among the atoms, and another division would give other shares.", "zero_of_the_shifts": "The blank only adds HfO₂ to HfO₂, which should shift nothing, yet its vacuum step lies 0.26 ± 0.05 V from that of the stack with no layer, for an unknown cause. So the zero of these shifts is unsure by about that much, and those from the blank were mostly more negative than the measured ones.", "threshold_shift_of_all_cells_V": {"mean": -0.609, "standard_error": 0.074, "cells": 126, "mean_from_the_stack_with_no_layer": -0.348}, "r2SCAN": {"vacuum_step_hafnia_less_silica_eV": 0.648, "slab_gap_eV": 2.937, "highest_filled_state_shares": {"O": 0.95, "Si": 0.0, "Hf": 0.05, "Ge": 0.0, "Po": 0.0}, "lowest_empty_state_shares": {"O": 0.46, "Si": 0.02, "Hf": 0.01, "Ge": 0.03, "Po": 0.48}, "threshold_shift_V": -1.382, "largest_force_left_eV_per_angstrom": 0.091, "dopants": {"Ge": {"effective_coordination_number": 4.16, "oxygen_bond_angstrom": 1.768, "share_of_its_oxygens_on_Si": 0.18, "share_of_its_oxygens_on_Hf": 0.64}, "Po": {"effective_coordination_number": 3.65, "oxygen_bond_angstrom": 2.056, "share_of_its_oxygens_on_Si": 0.12, "share_of_its_oxygens_on_Hf": 0.62}}, "Si_O_Si_bridges": 46, "oxygens_on_one_Si": 4, "O_O_bonds": 0}, "structure_from_the_learned_potentials": {"cell_angstrom": [10.5, 10.5, 30.0], "elements": "O O Si O O O O O O O Si O O O Si Si O O Si Si O O Si Si O O Si O Si Si O Si Si Si Si Si O Si Si O Si O Si O O O O O Si O O O O O O Si O O O O O O O Si O O Si O O O O O O Hf Hf Hf O O O Hf O O O O O Hf O O O Hf Hf Hf O O O Hf O O O O O Hf O O O O O O O Hf O O O O Hf O Hf O O Hf Hf O O O Hf O O O O O Hf O Hf Hf Hf Hf O Hf O O O Hf O Hf O Ge O O O O Ge O O Ge O O O Po O O O Ge O O Po Ge O Ge", "tags": "101000101101001011110110100000111000111111111010111100001000001000010111221122212111221111121222212112122121221211111212211122222221111211122221111111111111111111111111", "positions_angstrom": [[8.441, 8.676, 10.319], [10.096, 2.97, 6.363], [1.029, 9.776, 11.555], [10.276, 7.886, 8.486], [8.275, 9.634, 7.843], [0.673, 5.413, 7.605], [8.251, 4.41, 10.78], [6.567, 9.819, 5.698], [1.08, 6.288, 10.012], [0.831, 0.708, 12.318], [7.968, 6.648, 6.712], [7.866, 10.082, 15.917], [10.433, 0.871, 7.908], [6.603, 4.826, 8.704], [6.234, 7.045, 12.348], [10.237, 1.318, 6.353], [5.394, 3.174, 13.458], [9.063, 2.029, 12.966], [8.021, 1.278, 11.939], [2.129, 5.502, 10.929], [8.426, 7.992, 5.856], [3.85, 2.124, 11.449], [5.322, 2.627, 11.952], [3.906, 7.888, 8.262], [3.313, 6.54, 11.32], [9.047, 0.356, 5.729], [1.273, 0.52, 8.739], [5.052, 3.951, 6.882], [8.095, 9.594, 6.23], [8.754, 8.41, 8.795], [5.717, 3.804, 10.935], [3.697, 8.111, 11.281], [3.191, 2.648, 10.036], [2.573, 0.771, 6.199], [4.541, 2.48, 7.333], [5.128, 10.182, 6.363], [2.472, 9.051, 11.867], [0.151, 2.189, 12.563], [8.69, 8.787, 11.895], [7.692, 7.742, 12.656], [6.762, 4.852, 10.305], [5.063, 8.199, 12.19], [1.617, 4.572, 13.646], [2.752, 4.197, 10.212], [1.238, 5.2, 12.213], [2.347, 10.496, 7.634], [6.422, 1.452, 12.007], [4.578, 6.407, 8.113], [9.244, 3.227, 10.262], [0.078, 3.035, 11.164], [6.397, 6.294, 10.932], [8.458, 1.788, 10.44], [7.896, 7.128, 8.281], [5.435, 1.147, 7.045], [3.135, 2.264, 6.537], [9.962, 4.317, 7.325], [8.203, 10.237, 12.336], [4.354, 2.448, 8.94], [2.32, 7.533, 8.023], [6.473, 6.124, 6.355], [8.878, 5.3, 6.602], [1.109, 0.936, 5.518], [4.039, 8.526, 9.754], [0.96, 6.769, 8.499], [9.624, 3.639, 8.772], [4.681, 8.892, 7.248], [5.628, 5.337, 7.506], [1.924, 1.782, 9.532], [3.78, 10.468, 5.439], [10.334, 8.75, 12.113], [1.018, 3.051, 13.628], [0.908, 9.978, 9.945], [5.82, 5.728, 22.55], [7.075, 2.226, 24.132], [7.406, 6.841, 18.507], [2.418, 3.541, 18.366], [8.543, 5.73, 22.737], [5.821, 2.226, 22.55], [5.783, 0.477, 24.506], [4.068, 0.205, 17.638], [5.781, 7.482, 24.506], [10.488, 9.416, 16.076], [5.799, 6.056, 13.576], [0.902, 5.61, 14.661], [0.528, 3.978, 24.498], [9.659, 7.478, 23.025], [6.095, 0.112, 18.727], [1.211, 7.005, 16.703], [7.499, 8.582, 19.953], [5.328, 2.302, 20.155], [9.428, 9.275, 19.821], [7.077, 9.224, 24.132], [1.893, 3.908, 16.436], [3.295, 2.229, 22.746], [5.824, 9.223, 22.548], [9.658, 3.978, 23.024], [0.529, 0.477, 24.499], [7.05, 5.196, 17.496], [8.545, 9.227, 22.738], [1.845, 3.808, 20.343], [2.123, 6.778, 20.178], [4.407, 7.481, 23.036], [2.355, 0.423, 16.758], [8.225, 7.476, 24.555], [2.97, 3.978, 24.558], [5.606, 0.602, 16.2], [5.782, 3.98, 24.507], [0.722, 5.049, 18.403], [8.222, 3.978, 24.55], [1.82, 9.227, 24.131], [9.86, 3.755, 20.817], [0.528, 7.478, 24.499], [0.857, 9.475, 19.044], [2.169, 0.443, 20.924], [4.044, 5.886, 20.103], [5.606, 6.967, 19.3], [0.932, 1.899, 20.582], [0.571, 5.722, 22.542], [8.995, 0.082, 18.23], [1.821, 5.726, 24.13], [7.077, 5.728, 24.131], [10.042, 7.518, 20.797], [4.947, 0.484, 20.973], [7.169, 2.992, 20.388], [9.658, 0.479, 23.026], [3.293, 9.23, 22.746], [2.969, 0.478, 24.561], [3.294, 5.73, 22.744], [0.568, 2.226, 22.544], [8.224, 0.476, 24.553], [4.409, 0.479, 23.037], [7.514, 2.823, 15.953], [7.355, 1.004, 17.46], [2.276, 9.02, 20.452], [5.598, 9.148, 20.283], [4.41, 3.98, 23.035], [8.659, 5.555, 19.549], [0.505, 0.444, 17.397], [3.741, 9.39, 19.139], [0.57, 9.223, 22.544], [8.541, 2.227, 22.737], [1.822, 2.227, 24.13], [2.967, 7.478, 24.559], [0.428, 5.683, 20.291], [4.172, 7.829, 21.03], [4.87, 4.662, 14.155], [9.608, 4.786, 16.241], [9.801, 0.515, 20.869], [4.552, 4.019, 20.869], [4.348, 8.873, 16.52], [8.48, 3.809, 19.694], [3.21, 4.76, 13.731], [3.732, 5.013, 18.422], [8.818, 8.594, 16.387], [9.135, 7.929, 18.0], [8.729, 2.817, 18.231], [9.332, 7.511, 15.015], [5.91, 9.189, 15.364], [6.016, 2.612, 18.036], [4.961, 4.387, 15.849], [0.885, 2.019, 18.587], [9.204, 3.153, 16.518], [10.04, 1.72, 16.113], [3.718, 1.965, 18.766], [0.837, 7.857, 14.918], [0.799, 5.261, 16.604], [7.06, 7.846, 16.571], [6.279, 3.844, 16.834]]}, "structure_after_r2SCAN": {"cell_angstrom": [10.5, 10.5, 30.0], "elements": "O O Si O O O O O O O Si O O O Si Si O O Si Si O O Si Si O O Si O Si Si O Si Si Si Si Si O Si Si O Si O Si O O O O O Si O O O O O O Si O O O O O O O Si O O Si O O O O O O Hf Hf Hf O O O Hf O O O O O Hf O O O Hf Hf Hf O O O Hf O O O O O Hf O O O O O O O Hf O O O O Hf O Hf O O Hf Hf O O O Hf O O O O O Hf O Hf Hf Hf Hf O Hf O O O Hf O Hf O Ge O O O O Ge O O Ge O O O Po O O O Ge O O Po Ge O Ge", "tags": "101000101101001011110110100000111000111111111010111100001000001000010111221122212111221111121222212112122121221211111212211122222221111211122221111111111111111111111111", "positions_angstrom": [[8.459, 8.694, 10.315], [10.096, 2.97, 6.363], [1.029, 9.823, 11.572], [10.276, 7.886, 8.486], [8.275, 9.634, 7.843], [0.673, 5.413, 7.605], [8.261, 4.484, 10.765], [6.567, 9.819, 5.698], [1.076, 6.262, 10.008], [0.876, 0.776, 12.308], [7.968, 6.648, 6.712], [7.716, 10.13, 16.214], [10.433, 0.871, 7.908], [6.603, 4.826, 8.704], [6.228, 7.086, 12.364], [10.237, 1.318, 6.353], [5.192, 3.272, 13.516], [9.119, 2.061, 13.014], [8.038, 1.353, 12.004], [2.117, 5.516, 10.975], [8.426, 7.992, 5.856], [3.884, 2.116, 11.445], [5.299, 2.703, 12.024], [3.906, 7.888, 8.262], [3.315, 6.561, 11.296], [9.047, 0.356, 5.729], [1.273, 0.52, 8.739], [5.052, 3.951, 6.882], [8.095, 9.594, 6.23], [8.754, 8.41, 8.795], [5.722, 3.856, 10.983], [3.692, 8.134, 11.281], [3.198, 2.648, 10.055], [2.573, 0.771, 6.199], [4.541, 2.48, 7.333], [5.128, 10.182, 6.363], [2.468, 9.078, 11.861], [0.196, 2.26, 12.595], [8.68, 8.839, 11.897], [7.69, 7.787, 12.652], [6.754, 4.895, 10.318], [5.051, 8.234, 12.189], [1.558, 4.703, 13.775], [2.742, 4.188, 10.286], [1.259, 5.301, 12.299], [2.347, 10.496, 7.634], [6.46, 1.597, 12.164], [4.578, 6.407, 8.113], [9.249, 3.283, 10.285], [0.083, 3.113, 11.193], [6.391, 6.341, 10.935], [8.453, 1.86, 10.496], [7.896, 7.128, 8.281], [5.435, 1.147, 7.045], [3.135, 2.264, 6.537], [9.962, 4.317, 7.325], [8.179, 10.291, 12.304], [4.354, 2.448, 8.94], [2.32, 7.533, 8.023], [6.473, 6.124, 6.355], [8.878, 5.3, 6.602], [1.109, 0.936, 5.518], [4.036, 8.54, 9.746], [0.96, 6.769, 8.499], [9.624, 3.639, 8.772], [4.681, 8.892, 7.248], [5.628, 5.337, 7.506], [1.929, 1.791, 9.523], [3.78, 10.468, 5.439], [10.32, 8.828, 12.139], [1.059, 3.133, 13.655], [0.902, 9.996, 9.952], [5.674, 5.841, 22.85], [6.929, 2.339, 24.432], [7.251, 6.942, 18.834], [2.279, 3.634, 18.669], [8.397, 5.843, 23.037], [5.675, 2.34, 22.85], [5.637, 0.59, 24.806], [3.911, 0.279, 17.948], [5.635, 7.596, 24.806], [10.353, 9.453, 16.357], [5.779, 6.103, 13.585], [0.744, 5.653, 14.793], [0.382, 4.092, 24.798], [9.513, 7.591, 23.325], [5.954, 0.156, 18.98], [1.078, 7.038, 16.893], [7.349, 8.674, 20.243], [5.161, 2.427, 20.462], [9.277, 9.381, 20.148], [6.931, 9.338, 24.432], [1.801, 3.981, 16.7], [3.149, 2.342, 23.046], [5.677, 9.336, 22.848], [9.512, 4.091, 23.324], [0.383, 0.591, 24.799], [6.9, 5.239, 17.889], [8.399, 9.34, 23.038], [1.685, 3.922, 20.622], [1.975, 6.867, 20.444], [4.261, 7.594, 23.336], [2.215, 0.466, 17.03], [8.078, 7.589, 24.855], [2.824, 4.091, 24.858], [5.453, 0.654, 16.464], [5.636, 4.094, 24.807], [0.579, 5.128, 18.658], [8.076, 4.091, 24.85], [1.674, 9.34, 24.432], [9.704, 3.849, 21.102], [0.382, 7.591, 24.799], [0.702, 9.58, 19.355], [2.018, 0.55, 21.235], [3.887, 5.994, 20.399], [5.442, 7.073, 19.592], [0.776, 2.0, 20.89], [0.425, 5.835, 22.842], [8.846, 0.155, 18.519], [1.675, 5.839, 24.43], [6.93, 5.841, 24.431], [9.919, 7.639, 21.088], [4.824, 0.595, 21.254], [6.991, 3.145, 20.626], [9.512, 0.592, 23.326], [3.147, 9.344, 23.046], [2.823, 0.592, 24.861], [3.147, 5.843, 23.044], [0.422, 2.339, 22.844], [8.078, 0.59, 24.853], [4.263, 0.592, 23.337], [7.397, 2.908, 16.23], [7.199, 1.064, 17.735], [2.118, 9.121, 20.793], [5.444, 9.255, 20.593], [4.263, 4.094, 23.335], [8.543, 5.681, 19.856], [0.38, 0.501, 17.717], [3.573, 9.508, 19.463], [0.424, 9.336, 22.844], [8.395, 2.34, 23.038], [1.676, 2.341, 24.43], [2.821, 7.591, 24.859], [0.28, 5.785, 20.575], [4.01, 7.941, 21.328], [4.817, 4.775, 14.276], [9.496, 4.832, 16.46], [9.649, 0.629, 21.161], [4.385, 4.127, 21.168], [4.2, 8.909, 16.86], [8.338, 3.932, 19.971], [3.136, 4.991, 13.971], [3.617, 5.084, 18.721], [8.665, 8.658, 16.695], [9.0, 8.002, 18.299], [8.598, 2.92, 18.523], [9.137, 7.58, 15.279], [5.747, 9.23, 15.715], [5.82, 2.671, 18.257], [5.007, 4.58, 15.967], [0.765, 2.085, 18.879], [9.081, 3.212, 16.814], [9.91, 1.778, 16.409], [3.56, 2.043, 19.083], [0.616, 7.906, 15.181], [0.674, 5.296, 16.854], [6.911, 7.886, 16.865], [6.164, 3.933, 17.104]]}, "run_times": ["melt and quench of 2 cells with the learned potential PET-MAD, 64 runs (168 atoms): 3,401 to 5,595 s each on 4 vCPUs (AMD EPYC, Intel Xeon).", "r²SCAN relaxation, 128 runs (168 atoms): 415 to 2,333 s each on 16 vCPUs (AMD EPYC, Intel Xeon).", "HSE06 single point, 4 runs (168 atoms): 967 to 1,011 s each on 16 vCPUs (AMD EPYC)."]}